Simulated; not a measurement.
{"material": "AgMg(110) on NiSi(210) (MnP structure)", "family": "metal films on silicides and a germanide", "design": {"metal": "AgMg(110)", "substrate": "NiSi(210)"}, "interface": "AgMg(110) on NiSi(210) (MnP structure)", "metal_structure": "caesium chloride", "model": "A clean film on a clean face, at 0 K. It is strained to a common cell with at least six of its atoms to a layer, and never to a smaller one or a multiple of that, even where the two lattices match, so it usually meets the face at many different sites. The work of adhesion is the work to part them, or twice the metal's surface energy if that is less. The contact angle follows from it by the Young–Dupré equation.", "method": "r²SCAN+rVV10 with PAW at 450 eV, in the DFT code. The learned potential PET-MAD searched for the face's reconstruction and the film's placing, and DFT relaxed the lowest that it found, with the ceramic's lower half held and the film's outer layers rigid. There is no dipole correction. Each material's crystal and surface energy, and an insulator's band edges, were calculated once beforehand, and aren't among this design's timed runs.", "check_against_measurements": {"summary": "No measurement of wetting was found for these crystals, so the values are unchecked. On insulating oxides and halides, the same method's changes were 0.73 J/m² off, against 0.84 for predicting none.", "properties": {}}, "warnings": ["The film is perfectly ordered, and none of its elements is let gather at a face. Its contact angle is only formal."], "work_of_adhesion_J_per_m2": 2.18, "work_to_part_J_per_m2": 2.46, "work_to_part_before_sides_relax_J_per_m2": 2.77, "work_to_part_by_PET_MAD_J_per_m2": 2.14, "given_back_as_sides_relax_J_per_m2": {"film": 0.22, "ceramic": 0.09}, "contact_angle_degrees": 0, "metal_surface_energy_J_per_m2": 1.09, "ceramic_surface_energy_mean_of_both_faces_J_per_m2": 2.23, "first_layer_above_highest_ceramic_atom_angstrom": 1.74, "first_layer_to_nearest_ceramic_atom": {"Ag–Si": {"least_angstrom": 2.46, "mean_angstrom": 2.57, "film_atoms": 3, "film_atoms_near_the_least": 3, "near_means_within_angstrom": 0.35}, "Ag–Ni": {"least_angstrom": 2.64, "mean_angstrom": 2.73, "film_atoms": 3, "film_atoms_near_the_least": 3, "near_means_within_angstrom": 0.35}, "Mg–Si": {"least_angstrom": 2.74, "mean_angstrom": 2.8, "film_atoms": 3, "film_atoms_near_the_least": 3, "near_means_within_angstrom": 0.35}, "Mg–Ni": {"least_angstrom": 2.49, "mean_angstrom": 2.74, "film_atoms": 3, "film_atoms_near_the_least": 2, "near_means_within_angstrom": 0.35}}, "in_the_top_angstrom_of_a_cell_of_the_bare_face": "2 Si and 2 Ni", "area_angstrom2": 46.6, "film_principal_strains": [0.0435, -0.0255], "angle_as_laid_between_film_shortest_in_plane_bond_and_face_shortest_repeat_degrees": 0.0, "k_mesh": [5, 3, 1], "crystals": ["NiSi is indexed in Pnma, with a = 5.106 Å, b = 3.337 Å, c = 5.549 Å, as DFT relaxed it. It started from the Crystallography Open Database's entry 2300558, which PET-MAD relaxed first.", "AgMg is indexed in Pm-3m, with a = 3.288 Å, as DFT relaxed it. It started from the Crystallography Open Database's entry 1509456, which PET-MAD relaxed first."], "structure_relaxed_by_PET_MAD": {"cell_angstrom": [[0.0, 5.549, 0.0], [-8.403, 0.0, 0.0], [0.0, 0.0, 29.348]], "elements": ["Si", "Si", "Ni", "Ni", "Ni", "Ni", "Si", "Si", "Si", "Si", "Ni", "Ni", "Ni", "Ni", "Si", "Si", "Si", "Si", "Ni", "Ni", "Ni", "Ni", "Si", "Si", "Si", "Si", "Ni", "Ni", "Ni", "Ni", "Si", "Si", "Si", "Si", "Ni", "Ni", "Ni", "Ni", "Si", "Si", "Mg", "Mg", "Mg", "Ag", "Ag", "Ag", "Mg", "Mg", "Mg", "Ag", "Ag", "Ag", "Mg", "Mg", "Mg", "Ag", "Ag", "Ag", "Mg", "Mg", "Mg", "Ag", "Ag", "Ag"], "positions_angstrom": [[-2.655, 2.029, 5.5], [-6.857, 0.744, 5.5], [-4.656, 1.026, 5.808], [-0.455, 1.747, 5.809], [-5.926, 4.63, 6.818], [-1.725, 3.692, 6.818], [-7.805, 3.372, 6.86], [-3.604, 4.95, 6.86], [-5.48, 2.402, 7.312], [-1.278, 0.37, 7.312], [-7.364, 1.062, 7.772], [-3.162, 1.711, 7.771], [-0.192, 4.503, 8.78], [-4.393, 3.82, 8.78], [-2.095, 3.237, 9.03], [-6.296, 5.085, 9.03], [-8.058, 2.309, 9.457], [-3.857, 0.465, 9.457], [-1.559, 1.045, 9.715], [-5.76, 1.729, 9.715], [-2.833, 4.5, 10.837], [-7.034, 3.824, 10.83], [-4.704, 3.194, 11.037], [-0.518, 5.115, 11.062], [-2.257, 2.312, 11.514], [-6.472, 0.476, 11.487], [-4.148, 1.027, 11.725], [0.027, 1.744, 11.752], [-5.401, 4.483, 12.736], [-1.2, 3.842, 12.809], [-7.335, 3.225, 13.191], [-3.128, 5.156, 13.202], [-4.966, 2.186, 13.518], [-0.767, 0.52, 13.56], [-6.882, 1.036, 13.745], [-2.634, 1.793, 13.803], [-8.094, 4.572, 14.854], [-4.001, 3.747, 14.723], [-1.789, 3.531, 15.044], [-5.808, 5.06, 14.948], [-3.722, 5.037, 16.852], [-9.264, 6.598, 16.362], [-6.312, 2.635, 16.177], [-6.706, 5.594, 17.175], [-3.416, 7.78, 16.866], [-9.061, 3.84, 17.216], [-5.009, 6.727, 19.143], [-2.304, 3.088, 19.283], [-7.896, 4.85, 19.426], [-5.139, 3.916, 19.11], [-2.178, 5.892, 18.989], [-7.788, 7.601, 19.004], [-3.683, 4.893, 21.524], [-9.285, 6.743, 21.524], [-6.484, 3.043, 21.524], [-6.484, 5.818, 21.524], [-3.683, 7.668, 21.524], [-9.285, 3.968, 21.524], [-5.083, 6.743, 23.848], [-2.282, 3.043, 23.848], [-7.884, 4.893, 23.848], [-5.083, 3.968, 23.848], [-2.282, 5.818, 23.848], [-7.884, 7.667, 23.848]]}, "structure_relaxed_by_DFT": {"cell_angstrom": [[0.0, 5.549, 0.0], [-8.403, 0.0, 0.0], [0.0, 0.0, 29.348]], "elements": ["Si", "Si", "Ni", "Ni", "Ni", "Ni", "Si", "Si", "Si", "Si", "Ni", "Ni", "Ni", "Ni", "Si", "Si", "Si", "Si", "Ni", "Ni", "Ni", "Ni", "Si", "Si", "Si", "Si", "Ni", "Ni", "Ni", "Ni", "Si", "Si", "Si", "Si", "Ni", "Ni", "Ni", "Ni", "Si", "Si", "Mg", "Mg", "Mg", "Ag", "Ag", "Ag", "Mg", "Mg", "Mg", "Ag", "Ag", "Ag", "Mg", "Mg", "Mg", "Ag", "Ag", "Ag", "Mg", "Mg", "Mg", "Ag", "Ag", "Ag"], "positions_angstrom": [[-2.655, 2.029, 5.5], [-6.857, 0.744, 5.5], [-4.656, 1.026, 5.808], [-0.455, 1.747, 5.809], [-5.926, 4.63, 6.818], [-1.725, 3.692, 6.818], [-7.805, 3.372, 6.86], [-3.604, 4.95, 6.86], [-5.48, 2.402, 7.312], [-1.278, 0.37, 7.312], [-7.364, 1.062, 7.772], [-3.162, 1.711, 7.771], [-0.192, 4.503, 8.78], [-4.393, 3.82, 8.78], [-2.095, 3.237, 9.03], [-6.296, 5.085, 9.03], [-8.058, 2.309, 9.457], [-3.857, 0.465, 9.457], [-1.559, 1.045, 9.715], [-5.76, 1.729, 9.715], [-2.832, 4.506, 10.832], [-7.031, 3.821, 10.828], [-4.695, 3.184, 11.023], [-0.514, 5.125, 11.047], [-2.257, 2.314, 11.507], [-6.478, 0.474, 11.476], [-4.152, 1.027, 11.722], [0.028, 1.752, 11.744], [-5.395, 4.479, 12.698], [-1.186, 3.842, 12.777], [-7.315, 3.22, 13.189], [-3.108, 5.152, 13.185], [-4.966, 2.201, 13.525], [-0.761, 0.513, 13.551], [-6.865, 1.025, 13.711], [-2.627, 1.795, 13.77], [-8.093, 4.562, 14.823], [-3.997, 3.769, 14.692], [-1.795, 3.543, 14.999], [-5.827, 5.027, 14.904], [-3.738, 5.014, 16.836], [-9.274, 6.601, 16.31], [-6.311, 2.65, 16.177], [-6.72, 5.604, 17.123], [-3.434, 7.764, 16.814], [-9.049, 3.82, 17.168], [-5.007, 6.722, 19.086], [-2.332, 3.104, 19.228], [-7.895, 4.845, 19.375], [-5.169, 3.905, 19.071], [-2.134, 5.913, 18.918], [-7.807, 7.596, 18.973], [-3.684, 4.894, 21.465], [-9.286, 6.744, 21.465], [-6.486, 3.045, 21.465], [-6.486, 5.819, 21.465], [-3.684, 7.669, 21.465], [-9.286, 3.969, 21.465], [-5.085, 6.744, 23.79], [-2.284, 3.045, 23.79], [-7.886, 4.894, 23.79], [-5.085, 3.969, 23.79], [-2.284, 5.819, 23.79], [-7.886, 7.669, 23.79]]}, "work_of_adhesion_is_capped": "The calculated work to part is larger than the metal's own work of cohesion, so the work of adhesion is the latter. The work to part is the interface's, and a margin of under about 0.1 J/m² doesn't settle which would break first.", "run_times": ["search of a film's placings with PET-MAD (64 atoms): 39 s on 16 vCPUs (Intel Xeon).", "r²SCAN+rVV10 relaxation of a slab, 5 runs (24 to 64 atoms): 19 to 219 s each on 16 vCPUs (AMD EPYC, Intel Xeon)."]}